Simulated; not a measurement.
{"formula": "OsSi", "space_group": "P2_13", "property": "spin–orbit splittings at the band edges", "method": {"name": "r²SCAN with spin–orbit coupling", "program": "dft", "known_error": "In our tests on 11 semiconductors with no atom heavier than tellurium, r²SCAN's split-off energies were typically 5% under the measured ones (in Carrier and Wei, arXiv:cond-mat/0403409), while its gaps are usually too narrow, and its spin splittings have had only one test against measurement (Sakano et al., arXiv:1205.3005)."}, "notes": ["The bands, and so the gap, were made self-consistent with spin–orbit coupling, with no atom moved.", "Coordinates of k are in the reciprocal axes of the conventional cell.", "The remaining notes are on the crystal's structure and ground state.", "In an intermetallic compound, boride, carbide or silicide of a transition metal, the gap in r²SCAN can be too wide as well as too narrow.", "With spin–orbit coupling a gap in r²SCAN is usually too narrow, so it needn't be nearer the real one than the gap without."], "caution": "Some of these results are doubtful; see the notes after them.", "values": {"r²SCAN_gap_without_the_coupling_eV": 0.61, "r²SCAN_gap_with_the_coupling_eV": 0.29, "valence_top_at": "near k = (0.28, 0, 0)", "conduction_bottom_at": "near k = (0.4, 0, 0)", "valence_spin_splitting_meV": 370, "conduction_spin_splitting_meV": 210, "conduction_spin_splitting_coefficient_α_eV_Å": 1.1}, "measured": ["Measured: band gap 0.34 eV (cubic).", "Measured: band gap 0.34 eV (direct)."], "structure": {"cell": {"a": 4.758}, "sites": [["Os", "4a", 0.1264, 0.1264, 0.1264], ["Si", "4a", 0.4145, 0.4145, 0.4145]], "relaxed_in": "r²SCAN", "starting_structure": "a measured one from the Crystallography Open Database"}, "ground_state": {"method": "r²SCAN", "program": "dft", "energy_above_hull_meV_per_atom": 0, "magnetic_order": "none"}, "notes_on_the_results": {"notes": ["r²SCAN's gap with the coupling, 0.29 eV, is well under HSE06's with spin–orbit coupling, 0.77, which can make the spin splittings many times too large.", "Without the coupling, neither edge is a threefold level that lies clear of the other bands, so no split-off energy is given.", "Spins at the valence edge: the band's two branches lie 367 meV apart. The edge is a valley away from the k-points at which time reversal makes them meet, so it has no linear coefficient. Of such points the band comes nearest to the edge at X, 226 meV lower, near which its branches part by 2αk, with α of 0.97 eV Å along [1 0 0] and next to nothing across it.", "Spins at the conduction edge: the band's two branches lie 211 meV apart. The edge lies 0.132 Å⁻¹ from X, where time reversal makes them meet, and 67 meV lower than the band there. Near X they part by 2αk, with a linear coefficient α of 1.09 eV Å along [1 0 0] and next to nothing across it. The spins keep mostly to one axis, along [1 0 0]. Their component along it makes up 100% of their squared length, with each direction of k weighted by its splitting squared. The points that are equivalent to it, or nearly, have other axes, and over them all the share is 33%. Rashba's pattern makes up 0% of the spins' squared length, with the same weights."]}, "run_times": {"this_property": ["r²SCAN+SOC single point with band energies (8 atoms, 128 k-points, with a search for the band edges over many further k-points): 11 s on 16 vCPUs (AMD EPYC)."]}}